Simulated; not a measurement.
{"formula": "GeSe", "space_group": "Pnma", "property": "a dopant's or impurity's charge states, levels and formation energy", "of": {"defect": "interstitial P"}, "series": ["Guests between the atoms in GeSe (Pnma)", "P between the atoms in different crystals"], "results": {"r²SCAN+rVV10": {"method": {"name": "r²SCAN+rVV10 supercell at one k-point, searched from several starting structures in PBEsol, corrected for its size, and set against HSE06's band edges", "program": "VASP 6.6.1 for the supercells and the alignment of the band edges, and our DFT code for the host's permittivities, gap in HSE06 and competing phases, with our own scripts for the search, the relaxations and the size correction", "known_error": "As it's run here, against 10 measured levels of interstitials (all in Si or Ge), this method was 0.08 eV off on average, or 7% of the gap (18% at worst), where guessing mid-gap is 27% off. Any that it didn't find in the gap (2) count as at its edge. That passed our mark. The tests of the method as it's run here weren't blind: the calculation, and our rules for which values count, were refined after results on those cases had been seen, though nothing was fitted to them. Formation energies were checked only for 8 interstitial 3d metals in Si, and were 0.43 eV (16%) from measured ones on average, and mostly too low.", "formation_energies": "They are VASP's, and aren't shifted to our DFT code's, since no repeat in that code gave one. Only one of the host's elements is set by our DFT code's formation energy of the host. VASP's PAW files here are lighter, and on 247 binary compounds such files' formation energies differed from our DFT code's by 2% on average, but by up to 0.6 eV an ion in oxides."}, "values": {"stable_charges": null, "transition_levels": null, "formation_energy_with_fermi_level_at_valence_band_top_eV": null, "formation_energy_with_fermi_level_in_mid_gap_eV": null}}, "HSE06": {"method": {"name": "HSE06 supercell at one k-point, with the atoms relaxed from where r²SCAN+rVV10 left them after a search in PBEsol, and corrected for its size", "program": "Our DFT code, after the semilocal runs in VASP 6.6.1, with our own scripts for the search, the relaxations and the size correction", "known_error": "As it's run here, against 9 measured levels of interstitials (all in Si or Ge), this method was 0.13 eV off on average, or 12% of the gap (28% at worst), where guessing mid-gap is 26% off. Any that it didn't find in the gap (2) count as at its edge. That missed our pass mark, since it lacked over a fifth of the levels. It gave no value for 1 more. The tests of the method as it's run here weren't blind: the calculation, and our rules for which values count, were refined after results on those cases had been seen, though nothing was fitted to them."}, "values": {"stable_charges": null, "transition_levels": null}}, "DD-RSH-CAM": {"method": {"name": "DD-RSH-CAM supercell at one k-point, with the atoms relaxed from where r²SCAN+rVV10 left them after a search in PBEsol, and corrected for its size", "program": "Our DFT code, after the semilocal runs in VASP 6.6.1, with our own scripts for the search, the relaxations and the size correction", "known_error": "As it's run here, against 9 measured levels of interstitials (all in Si or Ge), this method was 0.23 eV off on average, or 20% of the gap (54% at worst), and mostly too high, where guessing mid-gap is 26% off. Any that it didn't find in the gap (2) count as at its edge. That missed our pass mark, since it lacked over a fifth of the levels. It gave no value for 1 more. The tests of the method as it's run here weren't blind: the calculation, and our rules for which values count, were refined after results on those cases had been seen, though nothing was fitted to them."}, "values": {"stable_charges": null, "transition_levels": null}}}, "explaining_quantities": {"about": "These are for the first supercell, and the charges that came out stable, except those whose energy is only an estimate. Each functional relaxes from the last one's structure, and stops once it's predicted to gain under 8 meV more (16 in r²SCAN, after its first step), so distances may be a few hundredths of an Å off its own minimum, or still the last one's. One k-point can split bonds that should be equal, by as much as 6% for a soft centre in a narrow gap, and so a splitting of that size doesn't show a real distortion. A guest's move off its site may be false too. Orbitals are Kohn–Sham ones at the supercell's one k-point, which misses the band edges, and count from that functional's own valence-band top with no correction for the cell's charge, so they aren't transition levels. The nearest atoms needn't all be bonded.", "host_band_edges_on_r²SCAN+rVV10's_structure_with_the_mean_potentials_aligned": {"r²SCAN+rVV10": {"valence_band_top_eV": 0.0, "conduction_band_bottom_eV": 1.02}, "HSE06": {"valence_band_top_eV": -0.15, "conduction_band_bottom_eV": 1.21}}, "r²SCAN+rVV10": {"moments_and_shares": "within VASP's atomic spheres", "by_charge": {"+3": {"is_settled": false, "nearest_atoms_Å": {"Ge": [2.38, 2.41, 2.54]}, "largest_move_of_a_host_atom_Å": 0.66, "the_cell's_moment_μB": 0, "highest_filled_orbital": {"eV": -0.27, "percent_on_the_guest": 0}, "lowest_empty_orbital": {"eV": 0.57, "percent_on_the_guest": 12}}, "+2": {"is_settled": false, "nearest_atoms_Å": {"Ge": [2.34, 2.48, 2.53]}, "largest_move_of_a_host_atom_Å": 0.74, "the_cell's_moment_μB": 1, "moment_on_the_guest_μB": 0.13, "highest_filled_orbital": {"percent_on_the_guest": 12}, "lowest_empty_orbital": {"eV": 0.38, "percent_on_the_guest": 14}}, "-1": {"is_settled": false, "nearest_atoms_Å": {"Ge": [2.4, 2.43, 2.5]}, "largest_move_of_a_host_atom_Å": 1.29, "the_cell's_moment_μB": 0, "highest_filled_orbital": {"eV": 0.01, "percent_on_the_guest": 5}, "lowest_empty_orbital": {"eV": 1.39, "percent_on_the_guest": 0}}}}, "HSE06": {"moments_and_shares": "Hirshfeld's and Voronoi's, in our DFT code", "by_charge": {"+3": {"is_settled": false, "nearest_atoms_Å": {"Ge": [2.38, 2.39, 2.56]}, "largest_move_of_a_host_atom_Å": 0.67, "the_cell's_moment_μB": 0, "highest_filled_orbital": {"eV": -0.29, "percent_on_the_guest": 0}, "lowest_empty_orbital": {"eV": 1.05, "percent_on_the_guest": 12}}, "+2": {"is_settled": false, "nearest_atoms_Å": {"Ge": [2.35, 2.49, 2.52]}, "largest_move_of_a_host_atom_Å": 0.74, "the_cell's_moment_μB": 1, "moment_on_the_guest_μB": 0.19, "highest_filled_orbital": {"eV": 0.07, "percent_on_the_guest": 14}, "lowest_empty_orbital": {"eV": 0.71, "percent_on_the_guest": 16}}, "0": {"is_settled": false, "nearest_atoms_Å": {"Ge": [2.44, 2.47, 2.5]}, "largest_move_of_a_host_atom_Å": 1.33, "the_cell's_moment_μB": 1, "moment_on_the_guest_μB": 0.07, "highest_filled_orbital": {"eV": -0.01, "percent_on_the_guest": 6}, "lowest_empty_orbital": {"eV": 0.4, "percent_on_the_guest": 7}}, "-1": {"is_settled": false, "nearest_atoms_Å": {"Ge": [2.42, 2.42, 2.5]}, "largest_move_of_a_host_atom_Å": 1.31, "the_cell's_moment_μB": 0, "highest_filled_orbital": {"eV": 0.02, "percent_on_the_guest": 7}, "lowest_empty_orbital": {"eV": 1.77, "percent_on_the_guest": 0}}}}, "DD-RSH-CAM": {"moments_and_shares": "Hirshfeld's and Voronoi's, in our DFT code", "by_charge": {"+3": {"is_settled": false, "nearest_atoms_Å": {"Ge": [2.39, 2.4, 2.55]}, "largest_move_of_a_host_atom_Å": 0.67, "the_cell's_moment_μB": 0, "highest_filled_orbital": {"eV": -0.27, "percent_on_the_guest": 0}, "lowest_empty_orbital": {"eV": 0.98, "percent_on_the_guest": 13}}, "+2": {"is_settled": false, "nearest_atoms_Å": {"Ge": [2.36, 2.49, 2.52]}, "largest_move_of_a_host_atom_Å": 0.75, "the_cell's_moment_μB": 1, "moment_on_the_guest_μB": 0.18, "highest_filled_orbital": {"eV": 0.09, "percent_on_the_guest": 14}, "lowest_empty_orbital": {"eV": 0.72, "percent_on_the_guest": 16}}, "0": {"is_settled": false, "nearest_atoms_Å": {"Ge": [2.45, 2.47, 2.5]}, "largest_move_of_a_host_atom_Å": 1.33, "the_cell's_moment_μB": 1, "moment_on_the_guest_μB": 0.07, "highest_filled_orbital": {"eV": 0.01, "percent_on_the_guest": 6}, "lowest_empty_orbital": {"eV": 0.46, "percent_on_the_guest": 7}}, "-1": {"is_settled": false, "nearest_atoms_Å": {"Ge": [2.42, 2.43, 2.5]}, "largest_move_of_a_host_atom_Å": 1.31, "the_cell's_moment_μB": 0, "highest_filled_orbital": {"eV": 0.03, "percent_on_the_guest": 7}, "lowest_empty_orbital": {"eV": 1.71, "percent_on_the_guest": 0}}}}}, "structure": {"host": {"relaxed_in": "r²SCAN+rVV10", "relaxed_by": "our DFT code", "cell": {"a": 10.967, "b": 3.797, "c": 4.549}, "sites": [["Ge", "4c", 0.1245, 0.25, 0.1161], ["Se", "4c", 0.3517, 0.25, 0.9891]], "starting_structure": "a measured one from the Crystallography Open Database"}, "defect_in_r²SCAN+rVV10": {"supercell_vectors_Å": [[0.0, -3.797, -9.098], [0.0, -11.391, 0.0], [-10.967, 0.0, -4.549]], "the_16_nearest_atoms_from_the_guest_by_charge_Å": {"+3, not settled": [["Se", -1.08, -0.06, 1.9], ["Ge", 2.32, 0.07, 0.51], ["Ge", -1.02, -1.67, -1.4], ["Ge", -0.67, 2.1, -1.27], ["Se", -1.11, 0.16, -3.01], ["Se", 2.49, -1.87, 1.85], ["Se", 2.39, 2.12, 1.74], ["Se", -3.1, 1.95, -0.58], ["Se", -3.22, -1.88, -0.51], ["Ge", -3.75, 0.09, 1.01], ["Se", 2.27, -1.72, -2.92], ["Ge", -0.62, 2.11, 3.49], ["Se", 2.23, 2.05, -2.88], ["Ge", 2.04, -3.67, -0.04], ["Se", -0.89, -3.66, 1.88], ["Se", -0.93, 3.89, 1.76]], "+2, not settled": [["Se", -1.08, -0.12, 1.91], ["Ge", 2.29, 0.06, 0.49], ["Ge", -0.7, 1.95, -1.36], ["Ge", -0.78, -1.97, -1.38], ["Se", -1.11, -0.05, -3.02], ["Se", 2.5, -1.93, 1.77], ["Se", -3.11, 1.79, -0.63], ["Se", 2.44, 2.09, 1.74], ["Se", -3.15, -2.0, -0.61], ["Ge", -3.66, -0.1, 0.98], ["Ge", -0.69, 2.0, 3.48], ["Se", 2.2, -1.8, -3.02], ["Se", 2.18, 1.97, -2.97], ["Se", -0.96, 3.73, 1.67], ["Ge", 1.97, -3.72, -0.09], ["Se", -0.97, -3.84, 1.77]], "-1, not settled": [["Se", 1.51, -0.01, 1.58], ["Ge", 0.81, -1.87, -1.28], ["Ge", -2.11, -0.05, 1.2], ["Ge", 0.75, 1.88, -1.47], ["Se", -1.73, 1.96, -1.86], ["Se", -1.61, -2.03, -1.9], ["Se", -1.4, 1.86, 2.78], ["Se", -1.41, -1.93, 2.77], ["Se", 0.66, 3.72, 0.43], ["Se", 0.63, 0.03, -3.79], ["Se", 0.68, -3.78, 0.49], ["Ge", -1.87, -0.01, -3.52], ["Ge", 1.08, -1.93, 3.32], ["Ge", 1.06, 1.87, 3.38], ["Ge", 3.75, -0.14, -2.14], ["Ge", -1.73, 3.8, 1.16]]}}}, "notes": {"on all the methods": ["Charges from +3 to −3 were calculated, in a supercell of 48 atoms whose images lie 9.9 Å apart. There, at one mean-value k-point, away from Γ, VASP relaxed 41 defect structures with PBEsol, and then, with r²SCAN+rVV10, the best at each charge that the defect held. A relaxation stops, often at its first step in the second functional, once it is predicted to gain under 4 meV more in the first or 8 meV in the second (16 after its first step), and that gain is counted. One that runs out of steps may have up to 50 meV left. The size correction (after Kumagai and Oba) uses a static permittivity of 17 to 22 by axis.", "Only its likeliest places were calculated, so a lower one may have been missed.", "A guest that takes a host atom's site, and leaves that atom between the others, can count as this defect too, but the search often misses such forms. The values aren't compared with those of the two as separate defects, which may cost less.", "Only the nearest neighbours are listed, so longer bonds may be left out.", "Every value leaves out spin–orbit coupling, which in r²SCAN+rVV10 narrows the host's gap by 0.02 eV (2%).", "The host was relaxed with its symmetry kept. On a coarser k-mesh that both codes took, VASP's gap with the supercell's PAW files differs from our DFT code's in HSE06 by −0.004 eV (−0.3%), and in DD-RSH-CAM by +0.037 eV (+2.8%).", "DD-RSH-CAM's share of exact exchange comes from the electronic permittivity in r²SCAN, and wasn't made self-consistent. Fitted to the screening in the random-phase approximation on r²SCAN's bands, its inverse range is 1.23 Å⁻¹.", "The search can miss a lower structure. In the quickest 59 settled defects of a random sample, twelve further random starting structures at each charge that they held lowered the least energy at some Fermi level by over 0.1 eV in 8, in r²SCAN's first supercell, and by up to 1.3 eV (26% of that gap). This record's search had no such random structures.", "These energies are the first supercell's alone, at one k-point. ", "To scale any error here, 0.1 eV is 7.4% of this crystal's gap in HSE06. The tests and other runs of ours that the methods' notes cite mostly used earlier builds of the programs."], "on r²SCAN+rVV10": ["The band edges are HSE06's, by our DFT code, 1.4 eV apart, with the top placed by VASP. Aligned by the mean electrostatic potential, HSE06's valence-band top lies 0.15 eV below r²SCAN+rVV10's, and its conduction-band bottom 0.19 eV above r²SCAN+rVV10's, whose gap is 1.02 eV with the supercell's settings. Unless it is said below, a deep level stays put while those edges move, so its depth changes by that edge's shift.", "The defect's levels aren't settled, since at a charge of −3 a rearrangement reached the far half of the cell. Started from the same rearrangement, the perfect supercell gains nothing that matters in PBEsol, so the rearrangement is the defect's own, and reaches too far for this cell.", "The study goes on without counting those runs of the defect, so none of the numbers below is settled. As the Fermi level rises through the gap, the defect's charge goes from +3 to +2, then −1. (+3/+2) lies 0.04 eV above the valence-band top and 1.31 eV below the conduction-band bottom. (+2/−1) lies 0.23 eV above the valence-band top and 1.13 eV below the conduction-band bottom. It takes more than one electron at once (negative U), and there the charge +1 lies 0.16 eV higher and 0 lies 0.08 eV higher.", "At a charge of +2, with one unpaired electron and 52% of the atoms' spin on one P, one Se and one Ge, it has 1 Se at 2.20 Å and 3 Ge at 2.34 to 2.53 Å, and one Ge atom has moved 0.7 Å off its site.", "These energies put the crystal 12 meV per atom above its competing phases of other formulas, which is within the functional's error, so it is taken as level with them, which narrows the chemical potentials' range or fixes them.", "At a charge of +2 the defect can capture an electron from the conduction-band bottom, which frees 0.97 eV. Its luminescence isn't settled, since with the atoms held the charge of +1 came out below its relaxed state, so these numbers are only for information. The relaxation is −0.07 eV within the cell, and −0.03 eV with the correction for its size, which would put the emission's peak at 1.00 eV. This capture is at the level (+2/+1), 0.38 eV above the valence-band top and 0.97 eV below the conduction-band bottom. That isn't among the levels above, since the state at a charge of +1 misses being stable by 0.16 eV where it comes nearest. In that state, it has 2 Se at 2.29 Å and 2 Ge at 2.43 to 2.69 Å, and one Ge atom has moved 1.5 Å away from it.", "At a charge of +3, +1, −1 and −3 at least one starting structure didn't settle, or moved atoms too far out for this cell, and is left out. That near the valence-band top, and at so high a charge, (+3/+2) and (+2/−1) may not lie in the gap at all, given the error of the correction for the cell's size. The search stops at a charge of +3, though the defect may have more electrons to lose. So a level may be missing, and the formation energy too high where the Fermi level is low.", "These further numbers aren't settled. Another state at a charge of −3 isn't counted, since a rearrangement reached the far half of the cell. If it is counted, then by r²SCAN+rVV10's own states, at +3, +2, +1, 0, −1 and −3, the uncounted state at a charge of −3 misses being stable by 0.83 eV.", "The chemical potentials rest on energies at 0 K in r²SCAN+rVV10, by our DFT code, of the elements, the host and any competing phases, each relaxed within its symmetry and searched for lower magnetic states in small cells. Those phases were picked from lists of known and predicted crystals by earlier calculations and learned potentials' estimates, so one may have been missed. Unmeasured cells that seem to be only the host with a little of the guest weren't counted.", "The potentials depend on a compound of which our lists have no measured structure. If it isn't really so stable, the defect would usually cost less."], "on HSE06": ["The defect's levels aren't settled, since at a charge of −3 a rearrangement reached the far half of the cell. Started from the same rearrangement, the perfect supercell gains nothing that matters in PBEsol, so the rearrangement is the defect's own, and reaches too far for this cell. The study goes on without counting those runs of the defect, so none of the numbers below is settled.", "Our DFT code then relaxed the perfect cell and seven of the defect's structures in HSE06, on the same lattice but without dispersion forces. The perfect cell's atoms moved by up to 0.01 Å, which gained 0.01 eV, and the defect's structures were given the same moves beforehand. The valence-band top and the gap of 1.37 eV are HSE06's by our DFT code for the crystal's own cell, whose atoms were relaxed likewise, but on a k-mesh and with its symmetry kept. That widened the gap by 0.01 eV.", "At each structure's end our DFT code searched for a lower electronic state, with the net spin free. The atoms were held in that search, so it can miss a state that is lower only once they have moved. For the states that count it found none more than 0.03 eV lower.", "As the Fermi level rises through the gap, the defect's charge goes from +3 to +2, then 0, then −1. (+3/+2) lies 0.12 eV above the valence-band top and 1.25 eV below the conduction-band bottom. (+2/0) lies 0.28 eV above the valence-band top and 1.09 eV below the conduction-band bottom. It takes more than one electron at once (negative U), and there the charge +1 lies 0.13 eV higher. (0/−1) lies 0.28 eV above the valence-band top and 1.09 eV below the conduction-band bottom.", "Counting from the valence-band top, the study from r²SCAN+rVV10's energies, in HSE06's gap of 1.36 eV on r²SCAN's structure, has (+3/+2) at 0.04 eV; (+2/−1) at 0.23 eV.", "The defect's own relaxation in HSE06 gained 0.04 eV at +3, 0.02 eV at +2, 0.02 eV at +1, 0.02 eV at 0, 0.02 eV at −1 and 0.03 eV at −3.", "At a charge of +2 the defect can capture an electron from the conduction-band bottom, which frees 0.96 eV. Its luminescence isn't settled, since with the atoms held the charge of +1 came out below its relaxed state, so these numbers are only for information. The relaxation is −0.06 eV within the cell, and −0.02 eV with the correction for its size, which would put the emission's peak at 0.98 eV. This capture is at the level (+2/+1), 0.41 eV above the valence-band top and 0.96 eV below the conduction-band bottom. That isn't among the levels above, since the state at a charge of +1 misses being stable by 0.13 eV where it comes nearest. In that state, it has 2 Se at 2.28 Å and 2 Ge at 2.41 to 2.72 Å, and one Ge atom has moved 1.4 Å away from it.", "At a charge of +3, +1, −1 and −3 at least one starting structure didn't settle, or moved atoms too far out for this cell, and is left out. That near the valence-band top, and at so high a charge, (+3/+2) and (+2/0) may not lie in the gap at all, given the error of the correction for the cell's size. The search stops at a charge of +3, though the defect may have more electrons to lose. So a level may be missing where the Fermi level is low.", "These further numbers aren't settled. Another state at a charge of −3 isn't counted, since a rearrangement reached the far half of the cell before the hybrid's own relaxation. If it is counted, then by HSE06's own states, at +3, +2, +1, 0, −1 and −3, the uncounted state at a charge of −3 misses being stable by 0.94 eV."], "on DD-RSH-CAM": ["The defect's levels aren't settled, since at a charge of −3 a rearrangement reached the far half of the cell. Started from the same rearrangement, the perfect supercell gains nothing that matters in PBEsol, so the rearrangement is the defect's own, and reaches too far for this cell. The study goes on without counting those runs of the defect, so none of the numbers below is settled.", "Our DFT code then relaxed the perfect cell and seven of the defect's structures in DD-RSH-CAM, on the same lattice but without dispersion forces. The perfect cell's atoms moved by up to 0.01 Å, which gained 0.00 eV, and the defect's structures were given the same moves beforehand. The valence-band top and the gap of 1.31 eV are DD-RSH-CAM's by our DFT code for the crystal's own cell, whose atoms were relaxed likewise, but on a k-mesh and with its symmetry kept. That hardly changed the gap. DD-RSH-CAM's share of exact exchange falls from 100% at short range to 8% at long range, which is the inverse of the crystal's electronic permittivity, and is half way between at 0.4 Å.", "At each structure's end our DFT code searched for a lower electronic state, with the net spin free. The atoms were held in that search, so it can miss a state that is lower only once they have moved. For the states that count it found none more than 0.03 eV lower.", "As the Fermi level rises through the gap, the defect's charge goes from +3 to +2, then 0, then −1. (+3/+2) lies 0.11 eV above the valence-band top and 1.20 eV below the conduction-band bottom. (+2/0) lies 0.28 eV above the valence-band top and 1.03 eV below the conduction-band bottom. It takes more than one electron at once (negative U), and there the charge +1 lies 0.15 eV higher. (0/−1) lies 0.32 eV above the valence-band top and 0.99 eV below the conduction-band bottom.", "Counting from the valence-band top, the study from r²SCAN+rVV10's energies, in HSE06's gap of 1.4 eV, has (+3/+2) at 0.04 eV; (+2/−1) at 0.23 eV. That puts (+3/+2) 1.31 eV and (+2/−1) 1.13 eV below HSE06's conduction-band bottom.", "The defect's own relaxation in DD-RSH-CAM gained 0.02 eV at +3, 0.02 eV at +2, 0.02 eV at +1, 0.01 eV at 0, 0.01 eV at −1 and 0.03 eV at −3. At a charge of 0 a carrier has a wide orbital, which in so small a cell gains up to 0.14 eV too much by exchange with itself, so it may be bound that much less.", "At a charge of +2 the defect can capture an electron from the conduction-band bottom, which frees 0.88 eV. Its luminescence isn't settled, since with the atoms held the charge of +1 came out below its relaxed state, so these numbers are only for information. The relaxation is −0.09 eV within the cell, and −0.04 eV with the correction for its size, which would put the emission's peak at 0.92 eV. This capture is at the level (+2/+1), 0.43 eV above the valence-band top and 0.88 eV below the conduction-band bottom. That isn't among the levels above, since the state at a charge of +1 misses being stable by 0.15 eV where it comes nearest. In that state, it has 2 Se at 2.28 Å and 2 Ge at 2.42 to 2.71 Å, and one Ge atom has moved 1.4 Å away from it.", "At a charge of +3, +1, −1 and −3 at least one starting structure didn't settle, or moved atoms too far out for this cell, and is left out. That near the valence-band top, and at so high a charge, (+3/+2) and (+2/0) may not lie in the gap at all, given the error of the correction for the cell's size. The search stops at a charge of +3, though the defect may have more electrons to lose. So a level may be missing where the Fermi level is low.", "These further numbers aren't settled. Another state at a charge of −3 isn't counted, since a rearrangement reached the far half of the cell before the hybrid's own relaxation. If it is counted, then by DD-RSH-CAM's own states, at +3, +2, +1, 0, −1 and −3, the uncounted state at a charge of −3 misses being stable by 0.98 eV."]}, "run_times": ["HSE06 single point, with a search for lower states, in our DFT code, 2 runs (48 to 49 atoms): 111 to 141 s each on 8 vCPUs (AMD EPYC, Intel Xeon).", "HSE06 relaxation, with a search for lower states, in our DFT code, 8 runs (48 to 49 atoms): 84 to 1,063 s each on 8 vCPUs (AMD EPYC, Intel Xeon).", "HSE06 band edges of the host in our DFT code (8 atoms): 8 s on 16 vCPUs (AMD EPYC).", "HSE06 relaxation of the host's own cell in our DFT code (8 atoms): 38 s on 8 vCPUs (Intel Xeon).", "HSE06 band edges of the host in our DFT code (8 atoms): 20 s on 8 vCPUs (AMD EPYC).", "DD-RSH-CAM single point, with a search for lower states, in our DFT code, 2 runs (48 to 49 atoms): 209 to 258 s each on 8 vCPUs (AMD EPYC, Intel Xeon).", "DD-RSH-CAM relaxation, with a search for lower states, in our DFT code, 8 runs (48 to 49 atoms): 121 to 1,916 s each on 8 vCPUs (AMD EPYC, Intel Xeon).", "DD-RSH-CAM band edges of the host in our DFT code (8 atoms): 10 s on 16 vCPUs (AMD EPYC).", "DD-RSH-CAM relaxation of the host's own cell in our DFT code (8 atoms): 96 s on 8 vCPUs (Intel Xeon).", "DD-RSH-CAM band edges of the host in our DFT code (8 atoms): 53 s on 8 vCPUs (Intel Xeon)."]}